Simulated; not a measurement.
{"title": "A matched pair for the selective deposition of Mo: MoO₂Cl₂, with no inhibitor, on H-covered Ru and on HfO₂", "precursor": "MoO₂Cl₂ [dichlorodioxomolybdenum]", "co-reactant": "H₂ [hydrogen]", "series": ["Selective deposition: MoO₂Cl₂ [dichlorodioxomolybdenum], with no inhibitor, on two surfaces. The first is each member in turn, and the second is amorphous HfO₂ with 6.7 OH per nm²"], "method": "Plane-wave PAW DFT, on periodic slabs. Learned potentials quenched any glass and proposed the poses and paths, and r²SCAN+rVV10 refined the lowest, so it gives the structures, bond lengths and charges. The other functionals' energies are single points on those structures, with hybrids only where the slab has a gap. A lower pose or path may exist, and only a few sorts of first reaction were searched.", "known_errors": "Such calculations failed our test of whether they predict a measured selectivity. A kinetic rule, which we fixed beforehand, turned their energies into a call of growth on one surface, on the other, or with no selectivity. It was right for 22 of 50 published cases (44%), where always saying “no selectivity” is right for 25. Of the 25 selective cases it got 6 and had 3 backwards, and it called 9 of the other 25 selective. Where all the functionals agreed it was right for 19 of 38. On 24 further cases it got 11, as does that same guess. This tests the slabs, the energies and that rule together, and says nothing of any one energy's accuracy. The simpler comparisons of rates that are given here weren't tested themselves, and neither they nor the methods' agreement should be read as a forecast of whether or where a film grows. Each surface is one small, ideal patch, which is taken to stay as it is. A rate is that of the most reactive site that was found, however scarce, so a face with few such sites can seem as reactive as one with many. Steps, grain boundaries, dirt, later reactions, the precursor's decomposition in the gas and the growth of nuclei are left out, so a ratio of first steps' rates isn't a film's selectivity. This method's transition states missed our check against measurements: r²SCAN+rVV10 put 18 of 19, mostly of small molecules on silicon and metals, lower against the gas than experiments do, and was off by 0.38 eV on average (76% of their mean size, or 3.7 decades in a rate at 250 °C), and rev-vdW-DF2 by 0.30 eV (59%). A second check judged r²SCAN+rVV10's mean errors by pass marks that we fixed beforehand. Its measurements are mostly of small molecules, and its desorptions mostly of weakly bound ones, near 200 K. The 55 free-energy barriers to desorption from metals were 22% off, mostly too high, which passes, but is no better than guessing one value for all (rev-vdW-DF2 was 30% off, mostly too low, and misses). Without Au and Ag r²SCAN+rVV10's error is 32%, which would miss. The 31 on bare oxides and graphite were 18% off, which passes (rev-vdW-DF2 was 29% off, and misses). The 20 prefactors of desorption were 1.5 decades off, mostly too high, which only just passes, but is no better than guessing one value for all. The 16 free-energy barriers to a first reaction on metals were 26% off, mostly too low, which misses (rev-vdW-DF2 was 26% off, mostly too low, and misses). The 14 free-energy barriers to a layer's decomposition on metals were 51% off, mostly too high, which misses, and is no better than guessing one value for all (rev-vdW-DF2 was 50% off, and misses). The worst was four times too high, in a perfect layer that left its fragments no free site, and 3 more layers gave no value. The 10 chances that a precursor reacts at a collision were 4.2 decades off, too high in 8, which misses, and is no better than guessing one value for all (rev-vdW-DF2 was 4.0 decades off, too high in 8, and misses). About half of those references are our estimates from the dose that saturates a face, whereas the calculation is for its best site. The 12 chances that H₂ or CH₄ reacts at a collision with a metal were 1.6 decades off, too high in 12, which passes (rev-vdW-DF2 was 1.0 decades off, too high in 10, and passes). The 43 full layers' densities were 27% off, which misses. On metals the outcome was right for 42 of 43 molecules that react on heating, and 18 of 27 that leave whole, which misses. Another 5 of its slowest cases hadn't ended. No rate was checked for a precursor of Mo, Ru or Hf, on a native oxide, or for any precursor on a layer.", "definitions": "Energies are electronic ones, in eV, with no zero-point term. A binding energy, a top and a reaction energy count from the surface and the molecule apart, and are negative where they lie lower. A reaction's top is its highest saddle, or what stands in for one, and its products may lie higher still. Its barrier is that top above the whole molecule's bound state, as it's given. No barrier was searched between that state and the gas or a path's start, so the desorption barrier is taken as the binding's size. A reaction's values are those of the site where its path was followed, and its product may lie lower at another. A table of the fastest reaction's rates takes each method's own fastest at each temperature. A star marks what is bound to the surface, and ·H a molecule or ligand that has taken up a hydrogen.", "rates": {"about": "Rates are by transition-state theory, from each named method's energies on r²SCAN+rVV10's structures, with a value for each temperature. The spread is the range of the methods' logarithms. rev-vdW-DF2 and optB88-vdW are close kin, so their agreement shows little. Gases are ideal, with their translation, rigid rotation, symmetry number and spin. Calculated vibrations are r²SCAN+rVV10's harmonic ones, of the whole molecule and of the surface's light atoms that it engages. A small imaginary one counts as real, and any under 50 cm⁻¹ is raised to that. Estimated vibrations come from a rule of ours, which turns a gas's rigid motions into soft vibrations and is fitted to calculated ones, so their prefactors are only typical ones. On 919 calculated states, most of them outside that fit, it misses the free energy's thermal part by 12% on average (about 13-fold in a rate at 280 °C), and by far more with bulky ligands, so it's shifted to match a like calculated state where there is one. Where H₂ meets a precursor's fragment, the estimate for a top or an added product is instead the median of the like calculated ones, which misses those by 7% on average. Every site is taken to cover 0.2 nm², to match the calculated one, to ignore its neighbours and to trap each molecule that strikes it while it's empty. Desorption follows from that by detailed balance. “At once” marks a constant over kT/h, about 10¹³ s⁻¹, where this theory fails and no spread is given. A reaction's rate is how fast an unreacted site is converted for good, if that were its only reaction. A product can fall back until its by-product leaves, or until a further step uses it up, which is assumed to take a second. Only the time that a site spends unreacted is counted, so a rate can exceed that step's. An H atom that splits off an arriving molecule on a metal is assumed not to return. The rate includes the wait for a molecule, so it can't exceed the collisions, and methods that all reach that limit may still differ on the barrier. Tunnelling, other conformers and a weakly bound molecule's free gliding are left out, so the spread isn't the whole error. These are single steps on an ideal face, and not rates of growth.", "celsius": [250, 400, 550], "pressures_Pa": {"precursor": 10, "co-reactant": 100}}, "surfaces": {"H-covered Ru": {"is": "Ru(0001), with a full layer of H in fcc hollows", "work_function_eV": {"r²SCAN+rVV10": 5.07}}, "HfO₂": {"is": "amorphous HfO₂ with 6.7 OH per nm²", "note": "This is one patch of 1.2 nm² of one glass, whose sites differ from each other and from other patches'.", "slab's_band_edges_from_the_vacuum_eV": {"r²SCAN+rVV10": {"highest_filled": -5.69, "lowest_empty": -1.4}, "HSE06-D3(BJ)": {"highest_filled": -6.39, "lowest_empty": -1.07}}}}, "precursor_on_the_clean_surfaces": {"H-covered Ru": {"cell": "1.01 nm², 80 atoms before the gas, 3×3 k-points and 540 eV", "doubts": ["A ligand's leaving with one of the face's H wasn't among the sorts that were searched, and its top might be lower."], "whole_molecule": {"held_by": "no bond or hydrogen bond, going by distances", "shortest_distances_Å": {"its O to the face's Ru": 3.35}, "bader_charge_of_the_bound_molecule_e": -0.05, "binding_energy_eV": {"r²SCAN+rVV10": -0.48, "rev-vdW-DF2": -0.37, "optB88-vdW": -0.5, "spread": "0.13 eV (27%)"}, "vibrations": "calculated", "desorption": {"log10_rate_constant_per_second": {"r²SCAN+rVV10": [12.6, "at once", "at once"], "rev-vdW-DF2": ["at once", "at once", "at once"], "optB88-vdW": [12.4, "at once", "at once"]}}}, "fastest_reaction_by_r²SCAN+rVV10_at_400_C": {"equation": "MoO₂Cl₂ → MoO₂Cl* + Cl*", "doubts": ["Some of these results are doubtful; see the notes after them."], "sort": "scission of its Mo–Cl bond", "lengths_at_its_top_Å": {"Mo–Cl, parting": 3.35}, "bader_charge_of_the_gas's_atoms_at_its_end_e": -0.27, "barrier_eV": {"r²SCAN+rVV10": 0.95, "rev-vdW-DF2": 1.01, "optB88-vdW": 1.07, "spread": "0.12 eV (13%)"}, "reaction_energy_eV": {"r²SCAN+rVV10": -0.41, "rev-vdW-DF2": -0.13, "optB88-vdW": -0.16, "spread": "0.28 eV (68%)"}, "vibrations": "calculated", "log10_prefactor_per_second_at_400_C": 12.1, "notes_on_the_results": {"doubts": ["By r²SCAN+rVV10 at 400 °C its product mostly falls back, so its rate rests on the assumed further step, and would be higher if that is quicker, as when its parts move apart on the metal or one of them desorbs.", "A path with a saddle 0.49 eV lower was passed over, for its poorer product or its other stages.", "Its reaction energy is that of a lower form of the product, to which no way was calculated."]}}, "log10_rate_of_the_fastest_reaction_per_site_per_second": {"r²SCAN+rVV10": [-10.1, -10.8, -11.1], "rev-vdW-DF2": [-12.8, -12.9, -12.8], "optB88-vdW": [-12.6, -12.7, -12.7], "spread": [2.7, 2.1, 1.7]}, "other_reactions": [{"equation": "MoO₂Cl₂ → MoOCl₂* + O*", "doubts": ["Some of these results are doubtful; see the notes after them."], "r²SCAN+rVV10": {"reaction_energy_eV": 0.27}, "notes_on_the_results": {"doubts": ["At 400 °C its product mostly falls back.", "Its reaction energy is that of a lower form of the product, to which no way was calculated."]}}]}, "HfO₂": {"cell": "1.19 nm², 105 atoms before the gas, 1×1 k-points and 540 eV", "doubts": ["Some of these results are doubtful; see the notes after them."], "whole_molecule": {"held_by": "2 bonds between its Mo and the face's O, 1 bond between its O and the face's Hf, 1 hydrogen bond between its Cl and the face's H and 1 hydrogen bond between its O and the face's H", "shortest_distances_Å": {"its Mo to the face's O": 2.07, "its O to the face's Hf": 2.21, "its Cl to the face's H": 2.14}, "its_most_stretched_bond": "Mo–Cl, by 9%", "bader_charge_of_the_bound_molecule_e": -0.22, "binding_energy_eV": {"r²SCAN+rVV10": -1.92, "rev-vdW-DF2": -1.5, "optB88-vdW": -1.7, "HSE06-D3(BJ)": -1.88, "ωB97M-V": -1.86, "spread": "0.42 eV (22%)"}, "vibrations": "calculated", "desorption": {"log10_prefactor_per_second_at_400_C": 18.1, "log10_rate_constant_per_second": {"r²SCAN+rVV10": [0.8, 4.7, 7.1], "rev-vdW-DF2": [4.8, 7.8, 9.7], "optB88-vdW": [3.0, 6.4, 8.5], "HSE06-D3(BJ)": [1.3, 5.0, 7.4], "ωB97M-V": [1.4, 5.1, 7.5], "spread": [4.0, 3.1, 2.6]}}}, "fastest_reaction_by_r²SCAN+rVV10_at_400_C": {"equation": "O–H* + MoO₂Cl₂ → O–MoO₂Cl* + HCl", "doubts": ["Some of these results are doubtful; see the notes after them."], "sort": "exchange of its Cl with the face's O–H", "lengths_at_its_top_Å": {"O–H, parting": 1.37, "H–Cl, forming": 1.44, "Mo–O, forming": 1.89}, "barrier_eV": {"r²SCAN+rVV10": 0.59, "rev-vdW-DF2": 0.48, "optB88-vdW": 0.54, "HSE06-D3(BJ)": 0.46, "ωB97M-V": 0.71, "spread": "0.25 eV (42%)"}, "reaction_energy_with_the_by_product_in_the_gas_eV": {"r²SCAN+rVV10": -1.02, "rev-vdW-DF2": -0.77, "optB88-vdW": -0.89, "HSE06-D3(BJ)": -1.1, "ωB97M-V": -1.01, "spread": "0.33 eV (32%)"}, "the_same_with_the_product_settled_to_a_lower_form_which_the_rates_do_not_use_eV": {"r²SCAN+rVV10": -1.22, "rev-vdW-DF2": -0.93, "optB88-vdW": -1.05, "HSE06-D3(BJ)": -1.31, "ωB97M-V": -1.21, "spread": "0.38 eV (31%)"}, "desorption_barrier_of_the_by_product_eV": {"r²SCAN+rVV10": 0.36, "rev-vdW-DF2": 0.33, "optB88-vdW": 0.36, "HSE06-D3(BJ)": 0.38, "ωB97M-V": 0.28, "spread": "0.10 eV (28%)"}, "vibrations": "calculated", "log10_prefactor_per_second_at_400_C": 12.4, "notes_on_the_results": {"doubts": ["An approximate top stands in for its transition state, so its rate is rough.", "Its top is a saddle that a separate search of ours found, and wasn't converged again here."]}}, "log10_rate_of_the_fastest_reaction_per_site_per_second": {"r²SCAN+rVV10": [4.2, 4.2, 4.1], "rev-vdW-DF2": [4.2, 4.2, 4.0], "optB88-vdW": [4.2, 4.2, 4.1], "HSE06-D3(BJ)": [4.2, 4.2, 4.1], "ωB97M-V": [4.2, 4.2, 4.1], "spread": [0.0, 0.0, 0.1]}, "other_reactions": [{"equation": "MoO₂Cl₂ → MoO₂Cl* + Cl*", "doubts": ["Some of these results are doubtful; see the notes after them."], "r²SCAN+rVV10": {"reaction_energy_eV": -1.87}, "notes_on_the_results": {"doubts": ["At 400 °C its product mostly falls back.", "One of its bonds parts where no saddle was located, so its saddle is that of another stage.", "Its saddle is very loose, or another motion's."]}}, {"equation": "O–H* + MoO₂Cl₂ → O–MoOCl₂(OH)*", "doubts": ["Some of these results are doubtful; see the notes after them."], "r²SCAN+rVV10": {"reaction_energy_eV": -1.96}, "notes_on_the_results": {"doubts": ["At 400 °C its product mostly falls back.", "Its reaction energy is that of a lower form of the product, to which no way was calculated."]}}], "notes_on_the_results": {"doubts": ["D3's coefficients for Mo switch near these structures, by a step of about 0.09 eV for each such atom, so HSE06-D3(BJ)'s values are less sure."]}}}, "co_reactant_on_the_clean_surface": {"H-covered Ru": {"cell": "1.01 nm², 80 atoms before the gas, 3×3 k-points and 510 eV", "whole_molecule": {"held_by": "no bond or hydrogen bond, going by distances", "shortest_distances_Å": {"its H to the face's Ru": 3.38}, "bader_charge_of_the_bound_molecule_e": -0.01, "binding_energy_eV": {"r²SCAN+rVV10": -0.04, "rev-vdW-DF2": -0.04, "optB88-vdW": -0.06, "spread": "0.02 eV"}, "vibrations": "calculated", "desorption": {"log10_prefactor_per_second_at_400_C": 11.0, "log10_rate_constant_per_second": {"r²SCAN+rVV10": [11.7, 11.5, 11.4], "rev-vdW-DF2": [11.7, 11.5, 11.4], "optB88-vdW": [11.5, 11.4, 11.3], "spread": [0.2, 0.1, 0.1]}}}, "fastest_reaction_by_r²SCAN+rVV10_at_400_C": {"equation": "H₂ → H* + H*", "doubts": ["Some of these results are doubtful; see the notes after them."], "sort": "scission of its H–H bond", "lengths_at_its_top_Å": {"H–H, parting": 1.41}, "bader_charge_of_the_gas's_atoms_at_its_end_e": -0.11, "barrier_eV": {"r²SCAN+rVV10": 0.73, "rev-vdW-DF2": 0.85, "optB88-vdW": 1.01, "spread": "0.28 eV (38%)"}, "top_eV": {"r²SCAN+rVV10": 0.69, "rev-vdW-DF2": 0.8, "optB88-vdW": 0.95, "spread": "0.26 eV (38%)"}, "reaction_energy_eV": {"r²SCAN+rVV10": 0.49, "rev-vdW-DF2": 0.62, "optB88-vdW": 0.72, "spread": "0.23 eV (47%)"}, "vibrations": "calculated", "log10_prefactor_per_second_at_400_C": 9.0, "notes_on_the_results": {"doubts": ["By r²SCAN+rVV10 at 400 °C its H could return within a second, so its rate holds only if that H is carried off.", "Its reaction energy is that of a lower form of the product, to which no way was calculated."]}}, "log10_rate_of_the_fastest_reaction_per_site_per_second": {"r²SCAN+rVV10": [-2.7, -1.3, -0.3], "rev-vdW-DF2": [-3.8, -2.1, -1.0], "optB88-vdW": [-5.2, -3.2, -1.9], "spread": [2.5, 1.9, 1.6]}}}, "co_reactant_on_what_the_precursor_leaves_at_250_C": {"HfO₂": {"the_fragment": "It's the product of O–H* + MoO₂Cl₂ → O–MoO₂Cl* + HCl. The fragment is taken as given. By r²SCAN+rVV10 at 250 °C and 10 Pa it forms at 10^4.2 s⁻¹ for each site. That first reaction has doubts of its own. An atom that is called the face's may be the fragment's.", "cell": "1.19 nm², 108 atoms before the gas, 1×1 k-points and 540 eV", "doubts": ["Some of these results are doubtful; see the notes after them."], "whole_molecule": {"held_by": "no bond or hydrogen bond, going by distances", "shortest_distances_Å": {"its H to the face's Hf": 3.26}, "bader_charge_of_the_bound_molecule_e": 0.0, "binding_energy_eV": {"r²SCAN+rVV10": -0.11, "rev-vdW-DF2": -0.09, "optB88-vdW": -0.12, "HSE06-D3(BJ)": -0.13, "ωB97M-V": -0.13, "spread": "0.04 eV (36%)"}, "vibrations": "calculated", "desorption": {"log10_prefactor_per_second_at_400_C": 12.9, "log10_rate_constant_per_second": {"r²SCAN+rVV10": [12.9, 12.9, 12.9], "rev-vdW-DF2": ["at once", 13.1, 13.0], "optB88-vdW": [12.8, 12.9, 12.8], "HSE06-D3(BJ)": [12.7, 12.8, 12.8], "ωB97M-V": [12.7, 12.8, 12.8], "spread": [null, 0.3, 0.2]}}}, "fastest_reaction_by_r²SCAN+rVV10_at_400_C": {"equation": "MoO₂Cl* + H₂ → MoHO₂* + HCl", "sort": "transfer of its hydrogen to the fragment's Cl", "lengths_at_its_top_Å": {"H–H, parting": 0.98, "H–Cl, forming": 1.57, "Mo–H, forming": 1.86}, "barrier_eV": {"r²SCAN+rVV10": 1.25, "rev-vdW-DF2": 1.19, "optB88-vdW": 1.25, "HSE06-D3(BJ)": 1.26, "ωB97M-V": 1.45, "spread": "0.26 eV (21%)"}, "top_eV": {"r²SCAN+rVV10": 1.14, "rev-vdW-DF2": 1.1, "optB88-vdW": 1.13, "HSE06-D3(BJ)": 1.13, "ωB97M-V": 1.32, "spread": "0.22 eV (19%)"}, "reaction_energy_with_the_by_product_in_the_gas_eV": {"r²SCAN+rVV10": 1.45, "rev-vdW-DF2": 1.33, "optB88-vdW": 1.4, "HSE06-D3(BJ)": 1.32, "ωB97M-V": 1.21, "spread": "0.24 eV (17%)"}, "desorption_barrier_of_the_by_product_eV": {"r²SCAN+rVV10": 0.41, "rev-vdW-DF2": 0.37, "optB88-vdW": 0.4, "HSE06-D3(BJ)": 0.39, "ωB97M-V": 0.15, "spread": "0.26 eV (63%)"}, "vibrations": "calculated", "log10_prefactor_per_second_at_400_C": 10.5}, "log10_rate_of_the_fastest_reaction_per_site_per_second": {"r²SCAN+rVV10": [-7.9, -5.2, -3.6], "rev-vdW-DF2": [-7.3, -4.9, -3.4], "optB88-vdW": [-7.6, -5.1, -3.5], "HSE06-D3(BJ)": [-7.6, -5.1, -3.5], "ωB97M-V": [-9.5, -6.6, -4.7], "spread": [2.2, 1.7, 1.3]}, "other_reactions": [{"equation": "MoO₂Cl* + H₂ → MoHOCl(OH)*", "r²SCAN+rVV10": {"top_eV": 1.35, "reaction_energy_eV": 0.51}, "notes_on_the_results": {"doubts": ["At 400 °C its product mostly falls back."]}}], "notes_on_the_results": {"doubts": ["D3's coefficients for Mo switch near these structures, by a step of about 0.09 eV for each such atom, so HSE06-D3(BJ)'s values are less sure."]}}}, "comparison": {"about": "These are calculated steps on ideal slabs, and no forecast of whether or where a film grows, even where the methods agree. A rule that we built on such steps called 22 of 50 published cases of selective deposition rightly (44%), where always saying “no selectivity” gets 25. What follows comes from the same states as the rates above. The precursor's uptake is how often an empty site gains it for at least a second. Where the bound molecule stays that long, every collision is assumed to count, less any that a calculated saddle before that state turns back. Otherwise it's the collisions times the chance of its likeliest reaction that leaves its central atom there. It has a range where a product can fall back or carry that atom off, or where the whole molecule, if it ignored its neighbours, would fill most sites but leaves within a second, as the further step that uses that state up takes a second or no time. Where r²SCAN+rVV10 has a by-product leave within that second, its calculated exit is the further step, and gives no range.", "log10_of_the_precursor's_uptake_on_H-covered Ru_over_that_on_HfO₂": {"r²SCAN+rVV10": ["-14.4 to -9.6", "-14.9 to -8.3", "-15.2 to -7.5"], "rev-vdW-DF2": ["-17.0 to -11.3", "-17.0 to -9.6", "-16.8 to -8.4"], "optB88-vdW": ["-16.8 to -10.6", "-16.9 to -9.1", "-16.8 to -8.1"], "spread": [2.6, 2.1, 1.6]}, "at_400_C": "By r²SCAN+rVV10, on H-covered Ru the precursor is taken up by reacting (MoO₂Cl₂ → MoO₂Cl* + Cl*), at under 10^-10 s⁻¹, or at about 10^-4 s⁻¹ if that product, which can fall back, is used up at once. On H-covered Ru that reaction may have an easier way than the one that is given, so the rate may be too low. On H-covered Ru every H is taken to stay, but some may leave as H₂ at this temperature, and the uptake at the freed atoms, which is left out, could be far faster and so overturn any lead of the other face's. On HfO₂ the precursor is taken up by reacting (O–H* + MoO₂Cl₂ → O–MoO₂Cl* + HCl), at very roughly 10^4 s⁻¹. On HfO₂ the top is approximate, so the rate is rough. Its calculated uptake is at least tenfold faster on HfO₂ by all 3 methods."}}